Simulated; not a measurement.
{"reaction": "TiCl(NMe2)3 → TiCl(NMe2)2 + NMe2", "what": "Loss of NMe2 from chlorotris(dimethylamido)titanium as a radical, in the gas", "ligands": {"NMe2": "dimethylamido"}, "about": "Each species is calculated as one uncharged molecule in vacuum, in its lowest form found, whatever its form in a real solid, liquid or vapour. Molecules are chosen to fill series, and some have never been made.", "series": ["Loss of NMe2 from MCl(NMe2)3 as a radical, in the gas", "Loss of X from TiClX3 as a radical, in the gas", "Loss of NMe2 from Ti(NMe2)3Z as a radical, in the gas", "Loss of NMe2 from Ti(NMe2)ₙCl₄₋ₙ as a radical, in the gas"], "method": {"program": "The DFT code, in Gaussian basis sets, with all electrons and scalar relativity (X2C).", "structures": "Shapes, conformers and spins were searched with the learned potential OrbMol-v2. The lowest few of each spin were then relaxed in PBE0-D3(BJ), which also gave the harmonic vibrations. That used x2c-TZVPPall on C and H, and the energies' basis on other atoms.", "energies": "Single points on those structures, each with a search for lower electronic states, in x2c-TZVPPall (quadruple zeta from K on) with added diffuse functions, and with no counterpoise correction. Open shells are unrestricted, and so is a singlet where that lowers it. Each species has the spin that is lowest in ωB97M-V, which is the main method. ωB97M(2) is a double hybrid. Its second-order term can fail badly for a partly filled d shell, above all in the first row.", "CCSD(T)": "On restricted Hartree–Fock orbitals, in x2c-TZVPPall, plus MP2's change on going to x2c-QZVPPall with added diffuse functions. Hf to Hg instead have cc-pwCVTZ-PP and cc-pwCVQZ-PP, with core potentials. The valence is correlated, with any shells just under it, and the rest is frozen. It isn't extrapolated to a complete basis.", "thermal_terms": "An ideal gas at 1 bar, of rigid rotors with PBE0-D3(BJ)'s unscaled harmonic vibrations. The entropy of modes under about 100 cm⁻¹ is damped by Grimme's formula. Only one conformer counts, so entropies and free energies of floppy molecules are rough. All the methods share these terms, and the spin–orbit shift.", "charges_and_bond_orders": "Intrinsic charges and spin populations come from the DFT code's own form of intrinsic atomic orbitals, and bond orders are Wiberg–Mayer indices in similar orbitals.", "spin_orbit_coupling": "Only degenerate radicals' first-order lowering is counted, from their PBE0 orbitals, or for a free atom from the DFT code's built-in PBE atom."}, "check_against_measurements": "This reaction counts as unchecked, as the check had too few cases like it. On 30 measured transition metals' bond enthalpies (nearly all to F, Cl or methyl, and none of them to Zr or Hf), ωB97M-V is off by a mean of 18 kJ/mol (4.8%), and passes the marks that were set beforehand.", "check_of_the_search": "Of 139 random reactions that were searched again, with 2.5 times the effort and other random starts, 0 of 263 species and 2 of 32 saddles came out over 4 kJ/mol lower. The largest fall in a barrier was 41 kJ/mol (13%). The reaction enthalpies moved by a mean of 0.1 kJ/mol (0.04%). That leaves out 1 whose repeat hadn't ended.", "doubts": ["Some of these results are doubtful; see the notes after them."], "products_less_reactants": {"enthalpy_at_298_K_kJ_per_mol": {"ωB97M-V": 313.9, "PBE0-D3(BJ)": 315.6, "r²SCAN-D4": 329.0, "ωB97M(2)": 345.9, "CCSD(T)": 352.8}, "agreement": "The 5 values agree on its sign. They span 39 kJ/mol, or 12% of ωB97M-V's.", "its_parts_kJ_per_mol": {"ωB97M-V electronic energy": 325.1, "spin–orbit shift": 0.0, "PBE0-D3(BJ) zero-point energy": -13.7, "heating to 298 K": 2.5}, "PBE0-D3(BJ)_entropy_at_298_K_J_per_mol_K": 208, "ωB97M-V_Gibbs_energy_at_1_bar_kJ_per_mol": {"298 K": 252, "500 K": 209, "700 K": 168}, "D3(BJ)_dispersion's_part_of_PBE0's_value_kJ_per_mol": 23.3}, "the_broken_bond_in_PBE0-D3(BJ)": {"ligand": "NMe2", "distances_Å": {"Ti–N": 1.872}, "bond_order": 1.06, "relaxed_force_constant_N_per_m": 336, "ligand's_intrinsic_charge_e": -0.25, "ligand's_Bader_charge_e": -0.46, "electronic_energy_to_part_the_unrelaxed_fragments_kJ_per_mol": 356, "their_relaxation_afterwards_kJ_per_mol": {"the rest": -28, "the ligand": -2}}, "ceilings_on_the_rate": {"method": "A rough ceiling, as no path was searched: the equilibrium constant, times the rate at which the two products would rejoin if every collision of hard spheres 5 Å across did so, and at most kT/h. A barrier to rejoining, a change of spin or the need to line up makes the real rate lower, perhaps by powers of ten. It's the forward rate alone, in the high-pressure limit, so a small molecule at a reactor's pressure can be far slower, and a surface far faster. The rates aren't checked against measurements, and an error of 10 kJ/mol changes one 8-fold at 300 °C. The methods share their entropies, whose error can be tenfold too, and isn't in the spread.", "200 °C": {"log10_of_the_rate_per_s": {"ωB97M-V": -13.9, "PBE0-D3(BJ)": -14.1, "r²SCAN-D4": -15.6, "ωB97M(2)": -17.5, "CCSD(T)": -18.2}, "spread_across_methods_in_powers_of_ten": 4.3, "in_ωB97M-V": {"set_by": "the products' parting", "ΔH_kJ_per_mol": 312, "log10_of_the_prefactor_of_exp(−ΔH/RT)_per_s": 20.6}}, "300 °C": {"log10_of_the_rate_per_s": {"ωB97M-V": -7.9, "PBE0-D3(BJ)": -8.1, "r²SCAN-D4": -9.3, "ωB97M(2)": -10.8, "CCSD(T)": -11.5}, "spread_across_methods_in_powers_of_ten": 3.5, "in_ωB97M-V": {"set_by": "the products' parting", "ΔH_kJ_per_mol": 311, "log10_of_the_prefactor_of_exp(−ΔH/RT)_per_s": 20.4}}, "400 °C": {"log10_of_the_rate_per_s": {"ωB97M-V": -3.7, "PBE0-D3(BJ)": -3.9, "r²SCAN-D4": -4.9, "ωB97M(2)": -6.2, "CCSD(T)": -6.7}, "spread_across_methods_in_powers_of_ten": 3.0, "in_ωB97M-V": {"set_by": "the products' parting", "ΔH_kJ_per_mol": 310, "log10_of_the_prefactor_of_exp(−ΔH/RT)_per_s": 20.3}}}, "species": [{"species": "TiCl(NMe2)3", "name": "chlorotris(dimethylamido)titanium", "formula": "C6H18ClN3Ti", "spin": "singlet", "starts_relaxed": {"by the learned potential": 32, "by DFT, until clearly higher": 1}, "in_PBE0-D3(BJ)": {"bonds_to_the_centre": [{"ligand": "Cl", "count": 1, "distances_Å": {"Ti–Cl": 2.274}, "bond_order": 0.74, "relaxed_force_constant_N_per_m": 185, "ligand's_intrinsic_charge_e": -0.53}, {"ligand": "NMe2", "count": 3, "distances_Å": {"Ti–N": 1.872}, "bond_order": 1.06, "relaxed_force_constant_N_per_m": 336, "ligand's_intrinsic_charge_e": -0.25}], "angles_degrees": {"Cl–Ti–N": [111, 112], "N–Ti–N": [107]}, "centre's_charge_e": {"intrinsic": 1.26, "Bader": 2.08}, "dipole_moment_D": 3.42, "highest_filled_level_eV": -6.52, "orbital_gap_eV": 5.7, "zero_point_energy_kJ_per_mol": 647.8, "entropy_at_298_K_J_per_mol_K": 542, "strongest_harmonic_infrared_bands_[cm⁻¹,km/mol]": [[614, 170], [988, 381], [1300, 147], [2982, 575], [3023, 174]], "atoms_Å": "Ti 0.000 0.000 0.000; Cl 0.144 2.235 -0.390; C 1.720 -1.980 -1.516; N 0.687 -0.986 -1.435; C 0.128 -0.630 -2.719; H 1.339 -2.914 -1.953; H 2.555 -1.643 -2.146; H 2.107 -2.207 -0.523; H -0.335 -1.498 -3.209; H -0.643 0.139 -2.610; H 0.894 -0.228 -3.394; C 2.329 -0.041 1.543; N 0.958 -0.495 1.531; C 0.573 -1.183 2.731; H 3.029 -0.882 1.639; H 2.516 0.653 2.372; H 2.572 0.489 0.616; H -0.468 -1.500 2.671; H 0.690 -0.544 3.617; H 1.190 -2.078 2.892; C -2.588 -1.522 -0.412; N -1.774 -0.542 0.251; C -2.485 0.214 1.256; H -3.449 -1.057 -0.913; H -2.984 -2.258 0.301; H -2.003 -2.057 -1.160; H -1.829 0.956 1.723; H -3.335 0.759 0.824; H -2.869 -0.439 2.051"}}, {"species": "TiCl(NMe2)2", "name": "chlorobis(dimethylamido)titanium", "formula": "C4H12ClN2Ti", "spin": "doublet", "⟨S²⟩_in_ωB97M-V": 0.754, "starts_relaxed": {"by the learned potential": 32, "by DFT, until clearly higher": 1}, "in_PBE0-D3(BJ)": {"bonds_to_the_centre": [{"ligand": "Cl", "count": 1, "distances_Å": {"Ti–Cl": 2.256}, "bond_order": 0.81, "relaxed_force_constant_N_per_m": 191, "ligand's_intrinsic_charge_e": -0.52}, {"ligand": "NMe2", "count": 2, "distances_Å": {"Ti–N": 1.889}, "bond_order": 1.02, "relaxed_force_constant_N_per_m": 319, "ligand's_intrinsic_charge_e": -0.31}], "angles_degrees": {"Cl–Ti–N": [120], "N–Ti–N": [120]}, "centre's_charge_e": {"intrinsic": 1.13, "Bader": 1.75}, "centre's_intrinsic_spin_population": 1.11, "dipole_moment_D": 3.39, "highest_filled_level_eV": -5.44, "orbital_gap_eV": 4.35, "zero_point_energy_kJ_per_mol": 431.3, "entropy_at_298_K_J_per_mol_K": 471, "strongest_harmonic_infrared_bands_[cm⁻¹,km/mol]": [[611, 117], [989, 254], [1296, 97], [2984, 387], [3026, 132]], "atoms_Å": "Ti 0.000 0.000 0.000; Cl -1.241 -1.099 1.530; C 0.335 2.388 1.614; N 0.482 1.801 0.302; C 0.975 2.740 -0.672; H 1.298 2.748 2.000; H -0.358 3.240 1.596; H -0.056 1.657 2.326; H 1.019 2.291 -1.666; H 0.319 3.619 -0.741; H 1.981 3.099 -0.417; C 1.585 -0.471 -2.487; N 0.552 -0.887 -1.574; C -0.052 -2.144 -1.954; H 2.066 0.448 -2.146; H 2.367 -1.236 -2.574; H 1.187 -0.291 -3.495; H 0.694 -2.948 -1.999; H -0.818 -2.441 -1.234; H -0.529 -2.074 -2.941"}}, {"species": "NMe2", "name": "dimethylaminyl radical", "formula": "C2H6N", "smiles": "C[N]C", "spin": "doublet", "⟨S²⟩_in_ωB97M-V": 0.754}], "notes_on_the_results": {"doubts": ["ωB97M-V's reaction energy is 39 kJ/mol below CCSD(T)'s 364 (both electronic), so the main value is unsure."]}, "run_times": ["search over shapes, conformers and spins, with the learned potential OrbMol-v2, 3 runs (9 to 29 atoms): 11 to 298 s each on 4 vCPUs (AMD EPYC).", "PBE0-D3(BJ) relaxations and vibrations, in the DFT code (29 atoms): 360 s on 16 vCPUs (AMD EPYC).", "single points in four functionals, with PBE0's charges and bond orders, in the DFT code (29 atoms): 231 s on 16 vCPUs (AMD EPYC).", "PBE0-D3(BJ) relaxations and vibrations, in the DFT code (20 atoms): 561 s on 8 vCPUs (AMD EPYC).", "single points in four functionals, with PBE0's charges and bond orders, in the DFT code (20 atoms): 344 s on 8 vCPUs (AMD EPYC).", "PBE0-D3(BJ) relaxations and vibrations, in the DFT code (9 atoms): 16 s on 4 vCPUs (AMD EPYC).", "single points in four functionals, with PBE0's charges and bond orders, in the DFT code (9 atoms): 31 s on 4 vCPUs (AMD EPYC).", "CCSD(T) in a triple-zeta basis, and MP2 in a quadruple-zeta one, in the DFT code, 2 runs (20 to 29 atoms): 53 to 65 s each on one H200.", "CCSD(T) in a triple-zeta basis, and MP2 in a quadruple-zeta one, in the DFT code (9 atoms): 28 s on 8 vCPUs (AMD EPYC).", "PBE0-D3(BJ) single points of the two unrelaxed fragments, in the DFT code (20 atoms): 23 s on 8 vCPUs (AMD EPYC)."]}